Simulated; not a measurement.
{"material": "amorphous Si₀.₉Al₀.₁O₁.₉₅ on 4H-SiC", "family": "amorphous insulators on GaN and silicon carbide", "design": {"channel": "4H-SiC", "host": "Si", "guest": "Al", "share": 0.1, "nitrogen": 0}, "what": "one periodic stack of amorphous Si₀.₉Al₀.₁O₁.₉₅ and 4H-SiC(0001), with two interfaces", "formula": "Al4C120H24O84Si153", "method": "Quenched from the melt with the learned potential PET-MAD, and partly relaxed in r²SCAN with the channel's inner planes held. The barriers use this stack's line-up, HSE06 edges for the channel, and dielectric-dependent PBE0 edges for the vibrating glass. The channel is two mirrored halves, whose backs are capped with hydrogen and face each other across a gap.", "check_against_measurements": {"summary": "Barriers for holes were compared with 18 photoemission values from three groups, mostly of simple oxides on GaN. A change of insulator within one group's values was 0.63 eV off, against 1.03 eV for predicting no change, but among the metal oxides alone it was hardly better than predicting no change. Barriers for electrons failed the same check (1.6 eV off, no better than no change), and oxynitrides, the interface's own dipole and the other properties are unchecked.", "properties": {"barrier for holes": {"bar": "missed, with an error in a change of 0.63 eV, where 0.5 was allowed and predicting no change gives 1.03", "least_change_taken_as_resolved": "0.65 eV"}}, "failed": {"barrier for electrons": "an error in a change of 1.63 eV, against a bar of 0.50 and 1.60 for predicting no change"}}, "known_limit": "Against 12 measured cases on GaN and SiC, ten of this method's conduction edges were within about 0.8 eV, as often high as low. MgO's was about 3 eV too low, and that of an oxide of Al and Ti 1.5 eV too high. So a change in the barrier for electrons between insulators was no better than predicting none.", "caveats": ["By our own rule, a cell is partly crystallised if its cations' strongest Bragg peak is over half a perfect crystal's. Glassy ones have 0.15 to 0.4 of it, and some lie between.", "The hybrid's gaps of these glasses can miss those of real films by about 2 eV either way. Silica's is 9.9 eV against a measured 8.9 (Afanas'ev and Stesmans, 2000), and MgO's barriers on GaN are 2.3 eV for holes and 0.1 for electrons, against a measured 1.2 and 2.8 (Supardan and colleagues, 2019)."], "against_photoemission": "This very pair wasn't compared. In the check's SiO₂ on 4H-SiC, the insulator's conduction edge over the channel's valence edge is 0.13 eV above one group's measured value, and the barrier for holes is 0.88 eV above one group's measured value. This design may miss by another amount.", "quench_ps": 13.8, "partly_crystallised": false, "strongest_bragg_peak_of_the_cations": 0.207, "barriers_ev": {"electrons": 3.464, "holes": 2.716}, "r2scan_gap_at_one_k_point_ev": 1.278, "largest_force_left_ev_angstrom": 0.078, "structure_from_learned_potential": {"lattice_angstrom": [[9.228, 5.328, 0.0], [-9.228, 5.328, 0.0], [0.0, 0.0, 46.412]], "sites_fractional": [["Si", 0.0053, 0.5072, 0.5917], ["Si", 0.17, 0.8337, 0.5898], ["Si", 0.004, 0.0009, 0.5907], ["Si", 0.1737, 0.3345, 0.59], ["Si", 0.3314, 0.6544, 0.5939], ["Si", 0.3288, 0.1607, 0.591], ["Si", 0.5083, 0.5078, 0.5905], ["Si", 0.6677, 0.8335, 0.5883], ["Si", 0.5048, 0.0015, 0.5914], ["Si", 0.6681, 0.3337, 0.5829], ["Si", 0.8355, 0.672, 0.5897], ["Si", 0.8377, 0.1771, 0.5903], ["C", 0.1718, 0.6675, 0.5778], ["C", 0.3384, 0.0008, 0.577], ["C", 0.1677, 0.1656, 0.5761], ["C", 0.3399, 0.5003, 0.5764], ["C", 0.497, 0.8306, 0.5785], ["C", 0.499, 0.3328, 0.579], ["C", 0.6708, 0.6688, 0.5747], ["C", 0.8369, 0.006, 0.5783], ["C", 0.6678, 0.1671, 0.5755], ["C", 0.8353, 0.5022, 0.5775], ["C", 0.0025, 0.8338, 0.5763], ["C", 0.0053, 0.3396, 0.5777], ["Si", 0.1685, 0.6667, 0.5368], ["Si", 0.334, 0.9996, 0.5363], ["Si", 0.1665, 0.166, 0.5361], ["Si", 0.3348, 0.501, 0.5363], ["Si", 0.4978, 0.8318, 0.537], ["Si", 0.4985, 0.333, 0.536], ["Si", 0.667, 0.6672, 0.5353], ["Si", 0.8347, 0.0015, 0.5366], ["Si", 0.6665, 0.166, 0.535], ["Si", 0.8345, 0.501, 0.5356], ["Si", 0.0003, 0.8337, 0.536], ["Si", 0.0014, 0.3348, 0.5366], ["C", 0.1667, 0.5, 0.5228], ["C", 0.3333, 0.8333, 0.5228], ["C", 0.1667, 1.0, 0.5228], ["C", 0.3333, 0.3333, 0.5228], ["C", 0.5, 0.6667, 0.5228], ["C", 0.5, 0.1667, 0.5228], ["C", 0.6667, 0.5, 0.5228], ["C", 0.8333, 0.8333, 0.5228], ["C", 0.6667, 1.0, 0.5228], ["C", 0.8333, 0.3333, 0.5228], ["C", 0.0, 0.6667, 0.5228], ["C", 0.0, 0.1667, 0.5228], ["Si", 0.1667, 0.5, 0.482], ["Si", 0.3333, 0.8333, 0.482], ["Si", 0.1667, 1.0, 0.482], ["Si", 0.3333, 0.3333, 0.482], ["Si", 0.5, 0.6667, 0.482], ["Si", 0.5, 0.1667, 0.482], ["Si", 0.6667, 0.5, 0.482], ["Si", 0.8333, 0.8333, 0.482], ["Si", 0.6667, 1.0, 0.482], ["Si", 0.8333, 0.3333, 0.482], ["Si", 0.0, 0.6667, 0.482], ["Si", 0.0, 0.1667, 0.482], ["C", 0.1667, 0.6667, 0.4684], ["C", 0.3333, 0.0, 0.4684], ["C", 0.1667, 0.1667, 0.4684], ["C", 0.3333, 0.5, 0.4684], ["C", 0.5, 0.8333, 0.4684], ["C", 0.5, 0.3333, 0.4684], ["C", 0.6667, 0.6667, 0.4684], ["C", 0.8333, 0.0, 0.4684], ["C", 0.6667, 0.1667, 0.4684], ["C", 0.8333, 0.5, 0.4684], ["C", 0.0, 0.8333, 0.4684], ["C", 0.0, 0.3333, 0.4684], ["Si", 0.1667, 0.6667, 0.4277], ["Si", 0.3333, 0.0, 0.4277], ["Si", 0.1667, 0.1667, 0.4277], ["Si", 0.3333, 0.5, 0.4277], ["Si", 0.5, 0.8333, 0.4277], ["Si", 0.5, 0.3333, 0.4277], ["Si", 0.6667, 0.6667, 0.4277], ["Si", 0.8333, 0.0, 0.4277], ["Si", 0.6667, 0.1667, 0.4277], ["Si", 0.8333, 0.5, 0.4277], ["Si", 0.0, 0.8333, 0.4277], ["Si", 0.0, 0.3333, 0.4277], ["C", 1.0, 0.5, 0.4143], ["C", 0.1667, 0.8333, 0.4143], ["C", 0.0, 0.0, 0.4143], ["C", 0.1667, 0.3333, 0.4143], ["C", 0.3333, 0.6667, 0.4143], ["C", 0.3333, 0.1667, 0.4143], ["C", 0.5, 0.5, 0.4143], ["C", 0.6667, 0.8333, 0.4143], ["C", 0.5, 1.0, 0.4143], ["C", 0.6667, 0.3333, 0.4143], ["C", 0.8333, 0.6667, 0.4143], ["C", 0.8333, 0.1667, 0.4143], ["Si", 1.0, 0.5, 0.3735], ["Si", 0.1667, 0.8333, 0.3735], ["Si", 0.0, 0.0, 0.3735], ["Si", 0.1667, 0.3333, 0.3735], ["Si", 0.3333, 0.6667, 0.3735], ["Si", 0.3333, 0.1667, 0.3735], ["Si", 0.5, 0.5, 0.3735], ["Si", 0.6667, 0.8333, 0.3735], ["Si", 0.5, 1.0, 0.3735], ["Si", 0.6667, 0.3333, 0.3735], ["Si", 0.8333, 0.6667, 0.3735], ["Si", 0.8333, 0.1667, 0.3735], ["C", 0.1667, 0.6667, 0.3599], ["C", 0.3333, 0.0, 0.3599], ["C", 0.1667, 0.1667, 0.3599], ["C", 0.3333, 0.5, 0.3599], ["C", 0.5, 0.8333, 0.3599], ["C", 0.5, 0.3333, 0.3599], ["C", 0.6667, 0.6667, 0.3599], ["C", 0.8333, 0.0, 0.3599], ["C", 0.6667, 0.1667, 0.3599], ["C", 0.8333, 0.5, 0.3599], ["C", 0.0, 0.8333, 0.3599], ["C", 0.0, 0.3333, 0.3599], ["H", 0.1667, 0.6667, 0.3368], ["H", 0.3333, 0.0, 0.3368], ["H", 0.1667, 0.1667, 0.3368], ["H", 0.3333, 0.5, 0.3368], ["H", 0.5, 0.8333, 0.3368], ["H", 0.5, 0.3333, 0.3368], ["H", 0.6667, 0.6667, 0.3368], ["H", 0.8333, 0.0, 0.3368], ["H", 0.6667, 0.1667, 0.3368], ["H", 0.8333, 0.5, 0.3368], ["H", 0.0, 0.8333, 0.3368], ["H", 0.0, 0.3333, 0.3368], ["Si", 0.0034, 0.5045, 0.9992], ["Si", 0.173, 0.8438, 0.9992], ["Si", 0.9994, 0.0066, 0.9978], ["Si", 0.1689, 0.3426, 0.9988], ["Si", 0.3369, 0.6736, 0.0014], ["Si", 0.3329, 0.1725, 0.002], ["Si", 0.5063, 0.5044, 0.0002], ["Si", 0.6633, 0.8311, 0.0008], ["Si", 0.498, 0.0104, 0.0023], ["Si", 0.669, 0.3403, 0.9999], ["Si", 0.8354, 0.6716, 0.0009], ["Si", 0.8234, 0.1602, 0.998], ["C", 0.1685, 0.6722, 0.0129], ["C", 0.3312, 0.0052, 0.0159], ["C", 0.1648, 0.1735, 0.0125], ["C", 0.3376, 0.5056, 0.0131], ["C", 0.4998, 0.8405, 0.0138], ["C", 0.5018, 0.3371, 0.0142], ["C", 0.6687, 0.6688, 0.015], ["C", 0.832, 0.0004, 0.0128], ["C", 0.6682, 0.1733, 0.0136], ["C", 0.8379, 0.5046, 0.0134], ["C", 0.0034, 0.8404, 0.0118], ["C", 0.9964, 0.3326, 0.0116], ["Si", 0.1668, 0.6679, 0.0541], ["Si", 0.3326, 0.0004, 0.0553], ["Si", 0.1656, 0.1678, 0.0539], ["Si", 0.3343, 0.5007, 0.0542], ["Si", 0.4997, 0.8344, 0.0546], ["Si", 0.5006, 0.334, 0.0546], ["Si", 0.667, 0.6668, 0.0548], ["Si", 0.8336, 0.0003, 0.0538], ["Si", 0.6675, 0.1684, 0.0543], ["Si", 0.8344, 0.5005, 0.0542], ["Si", 0.0007, 0.8351, 0.0536], ["Si", 0.9988, 0.3325, 0.0534], ["C", 0.1667, 0.5, 0.0677], ["C", 0.3333, 0.8333, 0.0677], ["C", 0.1667, 1.0, 0.0677], ["C", 0.3333, 0.3333, 0.0677], ["C", 0.5, 0.6667, 0.0677], ["C", 0.5, 0.1667, 0.0677], ["C", 0.6667, 0.5, 0.0677], ["C", 0.8333, 0.8333, 0.0677], ["C", 0.6667, 1.0, 0.0677], ["C", 0.8333, 0.3333, 0.0677], ["C", 0.0, 0.6667, 0.0677], ["C", 0.0, 0.1667, 0.0677], ["Si", 0.1667, 0.5, 0.1085], ["Si", 0.3333, 0.8333, 0.1085], ["Si", 0.1667, 1.0, 0.1085], ["Si", 0.3333, 0.3333, 0.1085], ["Si", 0.5, 0.6667, 0.1085], ["Si", 0.5, 0.1667, 0.1085], ["Si", 0.6667, 0.5, 0.1085], ["Si", 0.8333, 0.8333, 0.1085], ["Si", 0.6667, 1.0, 0.1085], ["Si", 0.8333, 0.3333, 0.1085], ["Si", 0.0, 0.6667, 0.1085], ["Si", 0.0, 0.1667, 0.1085], ["C", 0.1667, 0.6667, 0.1221], ["C", 0.3333, 0.0, 0.1221], ["C", 0.1667, 0.1667, 0.1221], ["C", 0.3333, 0.5, 0.1221], ["C", 0.5, 0.8333, 0.1221], ["C", 0.5, 0.3333, 0.1221], ["C", 0.6667, 0.6667, 0.1221], ["C", 0.8333, 0.0, 0.1221], ["C", 0.6667, 0.1667, 0.1221], ["C", 0.8333, 0.5, 0.1221], ["C", 0.0, 0.8333, 0.1221], ["C", 0.0, 0.3333, 0.1221], ["Si", 0.1667, 0.6667, 0.1628], ["Si", 0.3333, 0.0, 0.1628], ["Si", 0.1667, 0.1667, 0.1628], ["Si", 0.3333, 0.5, 0.1628], ["Si", 0.5, 0.8333, 0.1628], ["Si", 0.5, 0.3333, 0.1628], ["Si", 0.6667, 0.6667, 0.1628], ["Si", 0.8333, 0.0, 0.1628], ["Si", 0.6667, 0.1667, 0.1628], ["Si", 0.8333, 0.5, 0.1628], ["Si", 0.0, 0.8333, 0.1628], ["Si", 0.0, 0.3333, 0.1628], ["C", 1.0, 0.5, 0.1762], ["C", 0.1667, 0.8333, 0.1762], ["C", 0.0, 0.0, 0.1762], ["C", 0.1667, 0.3333, 0.1762], ["C", 0.3333, 0.6667, 0.1762], ["C", 0.3333, 0.1667, 0.1762], ["C", 0.5, 0.5, 0.1762], ["C", 0.6667, 0.8333, 0.1762], ["C", 0.5, 1.0, 0.1762], ["C", 0.6667, 0.3333, 0.1762], ["C", 0.8333, 0.6667, 0.1762], ["C", 0.8333, 0.1667, 0.1762], ["Si", 1.0, 0.5, 0.217], ["Si", 0.1667, 0.8333, 0.217], ["Si", 0.0, 0.0, 0.217], ["Si", 0.1667, 0.3333, 0.217], ["Si", 0.3333, 0.6667, 0.217], ["Si", 0.3333, 0.1667, 0.217], ["Si", 0.5, 0.5, 0.217], ["Si", 0.6667, 0.8333, 0.217], ["Si", 0.5, 1.0, 0.217], ["Si", 0.6667, 0.3333, 0.217], ["Si", 0.8333, 0.6667, 0.217], ["Si", 0.8333, 0.1667, 0.217], ["C", 0.1667, 0.6667, 0.2306], ["C", 0.3333, 0.0, 0.2306], ["C", 0.1667, 0.1667, 0.2306], ["C", 0.3333, 0.5, 0.2306], ["C", 0.5, 0.8333, 0.2306], ["C", 0.5, 0.3333, 0.2306], ["C", 0.6667, 0.6667, 0.2306], ["C", 0.8333, 0.0, 0.2306], ["C", 0.6667, 0.1667, 0.2306], ["C", 0.8333, 0.5, 0.2306], ["C", 0.0, 0.8333, 0.2306], ["C", 0.0, 0.3333, 0.2306], ["H", 0.1667, 0.6667, 0.2536], ["H", 0.3333, 0.0, 0.2536], ["H", 0.1667, 0.1667, 0.2536], ["H", 0.3333, 0.5, 0.2536], ["H", 0.5, 0.8333, 0.2536], ["H", 0.5, 0.3333, 0.2536], ["H", 0.6667, 0.6667, 0.2536], ["H", 0.8333, 0.0, 0.2536], ["H", 0.6667, 0.1667, 0.2536], ["H", 0.8333, 0.5, 0.2536], ["H", 0.0, 0.8333, 0.2536], ["H", 0.0, 0.3333, 0.2536], ["O", 0.9999, 0.916, 0.8516], ["O", 0.0018, 0.5415, 0.6255], ["Si", 0.5831, 0.3425, 0.8523], ["O", 0.5014, 0.1893, 0.8706], ["O", 0.7732, 0.9096, 0.7645], ["Si", 0.4436, 0.8591, 0.7154], ["Si", 0.2532, 0.2197, 0.7378], ["O", 0.956, 0.7035, 0.8887], ["O", 0.0236, 0.9943, 0.6258], ["O", 0.9649, 0.323, 0.8229], ["Si", 0.9689, 0.0337, 0.9286], ["O", 0.5748, 0.9556, 0.7382], ["O", 0.7934, 0.954, 0.9219], ["O", 0.5014, 0.6645, 0.912], ["Si", 0.6849, 0.1105, 0.6466], ["Si", 0.3476, 0.1012, 0.8873], ["Al", 0.9827, 0.1762, 0.8335], ["Si", 0.4322, 0.3458, 0.6864], ["O", 0.786, 0.1273, 0.9636], ["O", 0.1905, 0.3351, 0.6237], ["O", 0.3139, 0.61, 0.6281], ["O", 0.0199, 0.201, 0.9201], ["O", 0.2755, 0.2052, 0.8842], ["O", 0.3276, 0.1613, 0.967], ["O", 0.0736, 0.401, 0.6598], ["O", 0.2493, 0.4331, 0.8702], ["Si", 0.1772, 0.5181, 0.9497], ["O", 0.842, 0.1851, 0.7426], ["Si", 0.6794, 0.5144, 0.9517], ["O", 0.7274, 0.3351, 0.7225], ["O", 0.5627, 0.8646, 0.8621], ["O", 0.702, 0.738, 0.671], ["Si", 0.6827, 0.6845, 0.638], ["O", 0.2339, 0.0652, 0.727], ["Si", 0.1635, 0.9879, 0.6392], ["O", 0.7907, 0.9487, 0.7105], ["O", 0.7015, 0.5324, 0.9181], ["O", 0.538, 0.0251, 0.6262], ["O", 0.6665, 0.8132, 0.6226], ["O", 0.3763, 0.0723, 0.92], ["O", 0.8844, 0.4111, 0.7732], ["Si", 0.7711, 0.8808, 0.7993], ["O", 0.3304, 0.6639, 0.9642], ["Si", 0.922, 0.2252, 0.895], ["Si", 0.16, 0.5082, 0.8827], ["Si", 0.758, 0.289, 0.7535], ["O", 0.3882, 0.1181, 0.8082], ["O", 0.1791, 0.6317, 0.8607], ["O", 0.923, 0.1333, 0.8683], ["O", 0.8744, 0.0375, 0.8116], ["Si", 0.7098, 0.3562, 0.688], ["O", 0.6439, 0.316, 0.8224], ["O", 0.5308, 0.5051, 0.965], ["O", 0.8169, 0.2076, 0.624], ["Si", 0.7112, 0.0468, 0.9326], ["O", 0.2056, 0.558, 0.9165], ["O", 0.0978, 0.9784, 0.7972], ["O", 0.0714, 0.7503, 0.8254], ["Si", 0.0143, 0.4176, 0.7946], ["O", 0.0388, 0.9602, 0.9094], ["O", 0.8226, 0.6788, 0.6249], ["O", 0.3796, 0.3523, 0.719], ["O", 0.1228, 0.6447, 0.6817], ["Si", 0.0156, 0.5145, 0.6597], ["O", 0.205, 0.8754, 0.964], ["Al", 0.6155, 0.7797, 0.8865], ["Si", 0.5279, 0.8817, 0.8293], ["O", 0.546, 0.927, 0.9281], ["O", 0.4588, 0.3898, 0.8473], ["O", 0.6745, 0.3675, 0.9647], ["O", 0.3708, 0.9466, 0.7025], ["O", 0.8199, 0.6562, 0.9659], ["O", 0.2264, 0.9395, 0.8766], ["O", 0.7252, 0.4709, 0.8669], ["Si", 0.2502, 0.4562, 0.6521], ["O", 0.9991, 0.0176, 0.9626], ["O", 0.0851, 0.3495, 0.7726], ["O", 0.9907, 0.3932, 0.8866], ["O", 0.524, 0.8247, 0.6898], ["O", 0.5453, 0.534, 0.6252], ["O", 0.636, 0.8049, 0.9672], ["Si", 0.2875, 0.0336, 0.697], ["O", 0.7408, 0.0106, 0.6605], ["O", 0.603, 0.8111, 0.809], ["O", 0.3091, 0.7078, 0.7269], ["O", 0.3555, 0.8079, 0.8226], ["Si", 0.0023, 0.8534, 0.8194], ["O", 0.0756, 0.4439, 0.7208], ["Si", 0.2931, 0.3177, 0.8588], ["O", 0.5937, 0.0482, 0.8186], ["Si", 0.6898, 0.8768, 0.6824], ["O", 0.6602, 0.2043, 0.6707], ["O", 0.3066, 0.1319, 0.6256], ["O", 0.1842, 0.2283, 0.8311], ["Si", 0.2049, 0.5858, 0.7034], ["O", 0.4849, 0.034, 0.9681], ["Si", 0.052, 0.8762, 0.8813], ["Si", 0.7426, 0.9923, 0.7399], ["O", 0.6095, 0.4304, 0.6838], ["O", 0.2844, 0.2505, 0.7709], ["O", 0.1377, 0.5792, 0.8021], ["Si", 0.7783, 0.6096, 0.8876], ["O", 0.836, 0.774, 0.8066], ["O", 0.1565, 0.964, 0.6733], ["O", 0.1816, 0.3797, 0.9638], ["O", 0.1677, 0.8496, 0.6246], ["Al", 0.2453, 0.1468, 0.8015], ["Si", 0.3452, 0.0308, 0.9529], ["Si", 0.0362, 0.3041, 0.7402], ["O", 0.7644, 0.1761, 0.9092], ["Al", 0.5004, 0.7559, 0.9415], ["O", 0.0359, 0.5169, 0.9638], ["Si", 0.5538, 0.1635, 0.8053], ["Si", 0.1871, 0.6953, 0.8283], ["O", 0.307, 0.5549, 0.683], ["O", 0.4024, 0.1823, 0.6821], ["O", 0.8595, 0.4662, 0.673], ["O", 0.3474, 0.3787, 0.6623], ["O", 0.7292, 0.7192, 0.876], ["O", 0.0973, 0.2063, 0.7279], ["O", 0.614, 0.1943, 0.7716]]}, "structure_after_r2scan": {"lattice_angstrom": [[9.228, 5.328, 0.0], [-9.228, 5.328, 0.0], [0.0, 0.0, 46.412]], "sites_fractional": [["Si", 0.0023, 0.5036, 0.5917], ["Si", 0.1672, 0.8302, 0.5897], ["Si", 0.0014, 0.9976, 0.5907], ["Si", 0.171, 0.3307, 0.5901], ["Si", 0.3281, 0.6504, 0.5942], ["Si", 0.3261, 0.1572, 0.5912], ["Si", 0.5049, 0.5036, 0.5904], ["Si", 0.6651, 0.8299, 0.5885], ["Si", 0.5013, 0.9973, 0.5911], ["Si", 0.6661, 0.3308, 0.5833], ["Si", 0.8329, 0.6687, 0.5897], ["Si", 0.8343, 0.1725, 0.5907], ["C", 0.1693, 0.6645, 0.5779], ["C", 0.336, 0.9977, 0.5769], ["C", 0.1654, 0.1628, 0.5762], ["C", 0.3369, 0.4969, 0.5764], ["C", 0.4949, 0.8273, 0.5785], ["C", 0.4967, 0.3294, 0.5789], ["C", 0.6682, 0.6657, 0.5747], ["C", 0.8343, 0.0024, 0.5783], ["C", 0.6655, 0.1642, 0.5757], ["C", 0.8332, 0.4997, 0.5773], ["C", 0.0, 0.8308, 0.5762], ["C", 0.0023, 0.3359, 0.578], ["Si", 0.1682, 0.6662, 0.5369], ["Si", 0.3336, 0.9991, 0.5364], ["Si", 0.1661, 0.1654, 0.5362], ["Si", 0.3345, 0.5006, 0.5364], ["Si", 0.4971, 0.8309, 0.5371], ["Si", 0.4982, 0.3323, 0.5359], ["Si", 0.6667, 0.6667, 0.5354], ["Si", 0.8345, 0.001, 0.5367], ["Si", 0.6662, 0.1656, 0.5351], ["Si", 0.834, 0.5005, 0.5356], ["Si", 0.9997, 0.8331, 0.5361], ["Si", 0.0009, 0.3341, 0.5369], ["C", 0.1667, 0.5, 0.5228], ["C", 0.3333, 0.8333, 0.5228], ["C", 0.1667, 1.0, 0.5228], ["C", 0.3333, 0.3333, 0.5228], ["C", 0.5, 0.6667, 0.5228], ["C", 0.5, 0.1667, 0.5228], ["C", 0.6667, 0.5, 0.5228], ["C", 0.8333, 0.8333, 0.5228], ["C", 0.6667, 1.0, 0.5228], ["C", 0.8333, 0.3333, 0.5228], ["C", 0.0, 0.6667, 0.5228], ["C", 0.0, 0.1667, 0.5228], ["Si", 0.1667, 0.5, 0.482], ["Si", 0.3333, 0.8333, 0.482], ["Si", 0.1667, 1.0, 0.482], ["Si", 0.3333, 0.3333, 0.482], ["Si", 0.5, 0.6667, 0.482], ["Si", 0.5, 0.1667, 0.482], ["Si", 0.6667, 0.5, 0.482], ["Si", 0.8333, 0.8333, 0.482], ["Si", 0.6667, 1.0, 0.482], ["Si", 0.8333, 0.3333, 0.482], ["Si", 0.0, 0.6667, 0.482], ["Si", 0.0, 0.1667, 0.482], ["C", 0.1667, 0.6667, 0.4684], ["C", 0.3333, 0.0, 0.4684], ["C", 0.1667, 0.1667, 0.4684], ["C", 0.3333, 0.5, 0.4684], ["C", 0.5, 0.8333, 0.4684], ["C", 0.5, 0.3333, 0.4684], ["C", 0.6667, 0.6667, 0.4684], ["C", 0.8333, 0.0, 0.4684], ["C", 0.6667, 0.1667, 0.4684], ["C", 0.8333, 0.5, 0.4684], ["C", 0.0, 0.8333, 0.4684], ["C", 0.0, 0.3333, 0.4684], ["Si", 0.1667, 0.6667, 0.4277], ["Si", 0.3333, 0.0, 0.4277], ["Si", 0.1667, 0.1667, 0.4277], ["Si", 0.3333, 0.5, 0.4277], ["Si", 0.5, 0.8333, 0.4277], ["Si", 0.5, 0.3333, 0.4277], ["Si", 0.6667, 0.6667, 0.4277], ["Si", 0.8333, 0.0, 0.4277], ["Si", 0.6667, 0.1667, 0.4277], ["Si", 0.8333, 0.5, 0.4277], ["Si", 0.0, 0.8333, 0.4277], ["Si", 0.0, 0.3333, 0.4277], ["C", 1.0, 0.5, 0.4143], ["C", 0.1667, 0.8333, 0.4143], ["C", 0.0, 0.0, 0.4143], ["C", 0.1667, 0.3333, 0.4143], ["C", 0.3333, 0.6667, 0.4143], ["C", 0.3333, 0.1667, 0.4143], ["C", 0.5, 0.5, 0.4143], ["C", 0.6667, 0.8333, 0.4143], ["C", 0.5, 1.0, 0.4143], ["C", 0.6667, 0.3333, 0.4143], ["C", 0.8333, 0.6667, 0.4143], ["C", 0.8333, 0.1667, 0.4143], ["Si", 1.0, 0.5, 0.3735], ["Si", 0.1667, 0.8333, 0.3735], ["Si", 0.0, 0.0, 0.3735], ["Si", 0.1667, 0.3333, 0.3735], ["Si", 0.3333, 0.6667, 0.3735], ["Si", 0.3333, 0.1667, 0.3735], ["Si", 0.5, 0.5, 0.3735], ["Si", 0.6667, 0.8333, 0.3735], ["Si", 0.5, 1.0, 0.3735], ["Si", 0.6667, 0.3333, 0.3735], ["Si", 0.8333, 0.6667, 0.3735], ["Si", 0.8333, 0.1667, 0.3735], ["C", 0.1667, 0.6667, 0.3599], ["C", 0.3333, 0.0, 0.3599], ["C", 0.1667, 0.1667, 0.3599], ["C", 0.3333, 0.5, 0.3599], ["C", 0.5, 0.8333, 0.3599], ["C", 0.5, 0.3333, 0.3599], ["C", 0.6667, 0.6667, 0.3599], ["C", 0.8333, 0.0, 0.3599], ["C", 0.6667, 0.1667, 0.3599], ["C", 0.8333, 0.5, 0.3599], ["C", 0.0, 0.8333, 0.3599], ["C", 0.0, 0.3333, 0.3599], ["H", 0.1667, 0.6667, 0.3368], ["H", 0.3333, 0.0, 0.3368], ["H", 0.1667, 0.1667, 0.3368], ["H", 0.3333, 0.5, 0.3368], ["H", 0.5, 0.8333, 0.3368], ["H", 0.5, 0.3333, 0.3368], ["H", 0.6667, 0.6667, 0.3368], ["H", 0.8333, 0.0, 0.3368], ["H", 0.6667, 0.1667, 0.3368], ["H", 0.8333, 0.5, 0.3368], ["H", 0.0, 0.8333, 0.3368], ["H", 0.0, 0.3333, 0.3368], ["Si", 0.0022, 0.5018, 0.9993], ["Si", 0.171, 0.8401, 0.9997], ["Si", 0.9992, 0.0037, 0.9982], ["Si", 0.1672, 0.3392, 0.9991], ["Si", 0.3353, 0.6704, 0.0012], ["Si", 0.3323, 0.1697, 0.0018], ["Si", 0.5044, 0.5015, 0.0005], ["Si", 0.6614, 0.8277, 0.0009], ["Si", 0.4969, 0.007, 0.0023], ["Si", 0.6674, 0.3371, 0.0002], ["Si", 0.8331, 0.6683, 0.0007], ["Si", 0.8222, 0.1575, 0.9983], ["C", 0.1676, 0.6698, 0.013], ["C", 0.3304, 0.0027, 0.0159], ["C", 0.1647, 0.1713, 0.0126], ["C", 0.3362, 0.5032, 0.0132], ["C", 0.4984, 0.8378, 0.0139], ["C", 0.5001, 0.3344, 0.0144], ["C", 0.6675, 0.6665, 0.0151], ["C", 0.831, 0.9976, 0.0128], ["C", 0.6668, 0.1706, 0.0137], ["C", 0.837, 0.5023, 0.0134], ["C", 0.0014, 0.837, 0.0119], ["C", 0.995, 0.3299, 0.0118], ["Si", 0.1668, 0.6676, 0.054], ["Si", 0.3325, 0.0001, 0.0552], ["Si", 0.1658, 0.1676, 0.0538], ["Si", 0.3342, 0.5003, 0.0541], ["Si", 0.4992, 0.8338, 0.0545], ["Si", 0.5002, 0.3334, 0.0545], ["Si", 0.6668, 0.6664, 0.0547], ["Si", 0.8332, 0.9995, 0.0537], ["Si", 0.6671, 0.1679, 0.0543], ["Si", 0.8343, 0.5, 0.0541], ["Si", 0.0003, 0.8342, 0.0536], ["Si", 0.9982, 0.3318, 0.0533], ["C", 0.1667, 0.5, 0.0677], ["C", 0.3333, 0.8333, 0.0677], ["C", 0.1667, 1.0, 0.0677], ["C", 0.3333, 0.3333, 0.0677], ["C", 0.5, 0.6667, 0.0677], ["C", 0.5, 0.1667, 0.0677], ["C", 0.6667, 0.5, 0.0677], ["C", 0.8333, 0.8333, 0.0677], ["C", 0.6667, 1.0, 0.0677], ["C", 0.8333, 0.3333, 0.0677], ["C", 0.0, 0.6667, 0.0677], ["C", 0.0, 0.1667, 0.0677], ["Si", 0.1667, 0.5, 0.1085], ["Si", 0.3333, 0.8333, 0.1085], ["Si", 0.1667, 1.0, 0.1085], ["Si", 0.3333, 0.3333, 0.1085], ["Si", 0.5, 0.6667, 0.1085], ["Si", 0.5, 0.1667, 0.1085], ["Si", 0.6667, 0.5, 0.1085], ["Si", 0.8333, 0.8333, 0.1085], ["Si", 0.6667, 1.0, 0.1085], ["Si", 0.8333, 0.3333, 0.1085], ["Si", 0.0, 0.6667, 0.1085], ["Si", 0.0, 0.1667, 0.1085], ["C", 0.1667, 0.6667, 0.1221], ["C", 0.3333, 0.0, 0.1221], ["C", 0.1667, 0.1667, 0.1221], ["C", 0.3333, 0.5, 0.1221], ["C", 0.5, 0.8333, 0.1221], ["C", 0.5, 0.3333, 0.1221], ["C", 0.6667, 0.6667, 0.1221], ["C", 0.8333, 0.0, 0.1221], ["C", 0.6667, 0.1667, 0.1221], ["C", 0.8333, 0.5, 0.1221], ["C", 0.0, 0.8333, 0.1221], ["C", 0.0, 0.3333, 0.1221], ["Si", 0.1667, 0.6667, 0.1628], ["Si", 0.3333, 0.0, 0.1628], ["Si", 0.1667, 0.1667, 0.1628], ["Si", 0.3333, 0.5, 0.1628], ["Si", 0.5, 0.8333, 0.1628], ["Si", 0.5, 0.3333, 0.1628], ["Si", 0.6667, 0.6667, 0.1628], ["Si", 0.8333, 0.0, 0.1628], ["Si", 0.6667, 0.1667, 0.1628], ["Si", 0.8333, 0.5, 0.1628], ["Si", 0.0, 0.8333, 0.1628], ["Si", 0.0, 0.3333, 0.1628], ["C", 1.0, 0.5, 0.1762], ["C", 0.1667, 0.8333, 0.1762], ["C", 0.0, 0.0, 0.1762], ["C", 0.1667, 0.3333, 0.1762], ["C", 0.3333, 0.6667, 0.1762], ["C", 0.3333, 0.1667, 0.1762], ["C", 0.5, 0.5, 0.1762], ["C", 0.6667, 0.8333, 0.1762], ["C", 0.5, 1.0, 0.1762], ["C", 0.6667, 0.3333, 0.1762], ["C", 0.8333, 0.6667, 0.1762], ["C", 0.8333, 0.1667, 0.1762], ["Si", 1.0, 0.5, 0.217], ["Si", 0.1667, 0.8333, 0.217], ["Si", 0.0, 0.0, 0.217], ["Si", 0.1667, 0.3333, 0.217], ["Si", 0.3333, 0.6667, 0.217], ["Si", 0.3333, 0.1667, 0.217], ["Si", 0.5, 0.5, 0.217], ["Si", 0.6667, 0.8333, 0.217], ["Si", 0.5, 1.0, 0.217], ["Si", 0.6667, 0.3333, 0.217], ["Si", 0.8333, 0.6667, 0.217], ["Si", 0.8333, 0.1667, 0.217], ["C", 0.1667, 0.6667, 0.2306], ["C", 0.3333, 0.0, 0.2306], ["C", 0.1667, 0.1667, 0.2306], ["C", 0.3333, 0.5, 0.2306], ["C", 0.5, 0.8333, 0.2306], ["C", 0.5, 0.3333, 0.2306], ["C", 0.6667, 0.6667, 0.2306], ["C", 0.8333, 0.0, 0.2306], ["C", 0.6667, 0.1667, 0.2306], ["C", 0.8333, 0.5, 0.2306], ["C", 0.0, 0.8333, 0.2306], ["C", 0.0, 0.3333, 0.2306], ["H", 0.1667, 0.6667, 0.2536], ["H", 0.3333, 0.0, 0.2536], ["H", 0.1667, 0.1667, 0.2536], ["H", 0.3333, 0.5, 0.2536], ["H", 0.5, 0.8333, 0.2536], ["H", 0.5, 0.3333, 0.2536], ["H", 0.6667, 0.6667, 0.2536], ["H", 0.8333, 0.0, 0.2536], ["H", 0.6667, 0.1667, 0.2536], ["H", 0.8333, 0.5, 0.2536], ["H", 0.0, 0.8333, 0.2536], ["H", 0.0, 0.3333, 0.2536], ["O", 0.9861, 0.8937, 0.8521], ["O", 0.9961, 0.5349, 0.6255], ["Si", 0.5716, 0.3177, 0.8522], ["O", 0.4882, 0.163, 0.8698], ["O", 0.7613, 0.889, 0.7647], ["Si", 0.4283, 0.8395, 0.7161], ["Si", 0.2375, 0.199, 0.7379], ["O", 0.9397, 0.683, 0.8888], ["O", 0.0198, 0.9894, 0.6258], ["O", 0.9499, 0.2967, 0.8225], ["Si", 0.9699, 0.0236, 0.9293], ["O", 0.5589, 0.9326, 0.7393], ["O", 0.7954, 0.946, 0.9246], ["O", 0.4862, 0.648, 0.9122], ["Si", 0.6754, 0.098, 0.6468], ["Si", 0.3352, 0.0778, 0.8869], ["Al", 0.9702, 0.152, 0.8335], ["Si", 0.4207, 0.3313, 0.6871], ["O", 0.783, 0.1228, 0.9641], ["O", 0.1877, 0.3288, 0.6238], ["O", 0.3083, 0.6033, 0.6283], ["O", 0.0234, 0.1898, 0.9193], ["O", 0.2639, 0.182, 0.8836], ["O", 0.3282, 0.156, 0.9668], ["O", 0.0646, 0.3895, 0.6592], ["O", 0.2471, 0.4162, 0.8705], ["Si", 0.1737, 0.5116, 0.9497], ["O", 0.8266, 0.1638, 0.7429], ["Si", 0.674, 0.5071, 0.952], ["O", 0.7183, 0.3189, 0.7224], ["O", 0.5373, 0.8348, 0.8605], ["O", 0.6912, 0.7249, 0.6711], ["Si", 0.6767, 0.6768, 0.638], ["O", 0.2213, 0.0458, 0.7273], ["Si", 0.1587, 0.9814, 0.6391], ["O", 0.7769, 0.9316, 0.711], ["O", 0.6889, 0.5189, 0.9182], ["O", 0.5307, 0.0163, 0.626], ["O", 0.6623, 0.8067, 0.6227], ["O", 0.366, 0.0545, 0.9198], ["O", 0.8707, 0.3894, 0.7733], ["Si", 0.7565, 0.856, 0.7994], ["O", 0.3271, 0.6581, 0.9639], ["Si", 0.9199, 0.2081, 0.8947], ["Si", 0.1552, 0.4907, 0.8823], ["Si", 0.7446, 0.2697, 0.7535], ["O", 0.3762, 0.0992, 0.8081], ["O", 0.1761, 0.6143, 0.8601], ["O", 0.9156, 0.1114, 0.8685], ["O", 0.859, 0.0112, 0.8123], ["Si", 0.6983, 0.3407, 0.6881], ["O", 0.6339, 0.2929, 0.8224], ["O", 0.5269, 0.4993, 0.9654], ["O", 0.8101, 0.1947, 0.6247], ["Si", 0.7116, 0.0377, 0.9332], ["O", 0.1955, 0.5428, 0.9161], ["O", 0.0853, 0.9537, 0.798], ["O", 0.0537, 0.7237, 0.8262], ["Si", 0.9996, 0.3933, 0.7946], ["O", 0.0309, 0.9406, 0.9102], ["O", 0.8176, 0.6733, 0.625], ["O", 0.3638, 0.3335, 0.7195], ["O", 0.106, 0.6276, 0.6826], ["Si", 0.0043, 0.501, 0.6596], ["O", 0.2015, 0.8692, 0.9645], ["Al", 0.5823, 0.7378, 0.883], ["Si", 0.5098, 0.8572, 0.8274], ["O", 0.546, 0.92, 0.9281], ["O", 0.4488, 0.3669, 0.8471], ["O", 0.6718, 0.3622, 0.9651], ["O", 0.3599, 0.93, 0.7025], ["O", 0.8147, 0.6496, 0.9658], ["O", 0.2131, 0.9153, 0.8768], ["O", 0.7118, 0.4436, 0.8679], ["Si", 0.2432, 0.4475, 0.6523], ["O", 0.0051, 0.015, 0.9632], ["O", 0.0707, 0.3268, 0.7724], ["O", 0.9866, 0.3742, 0.885], ["O", 0.51, 0.8053, 0.6907], ["O", 0.5395, 0.5271, 0.6252], ["O", 0.6293, 0.7957, 0.9675], ["Si", 0.2764, 0.0172, 0.6972], ["O", 0.7262, 0.9957, 0.6614], ["O", 0.5869, 0.7854, 0.8082], ["O", 0.2919, 0.6894, 0.7276], ["O", 0.3388, 0.7878, 0.8203], ["Si", 0.9874, 0.8292, 0.82], ["O", 0.0595, 0.4224, 0.7207], ["Si", 0.2828, 0.2958, 0.8585], ["O", 0.5798, 0.0244, 0.817], ["Si", 0.676, 0.861, 0.683], ["O", 0.6468, 0.1883, 0.671], ["O", 0.3018, 0.126, 0.6258], ["O", 0.1718, 0.2065, 0.8311], ["Si", 0.188, 0.5677, 0.704], ["O", 0.4818, 0.0271, 0.968], ["Si", 0.0394, 0.8556, 0.8818], ["Si", 0.7273, 0.9711, 0.7406], ["O", 0.5981, 0.415, 0.6848], ["O", 0.2666, 0.2271, 0.7711], ["O", 0.1219, 0.5546, 0.8022], ["Si", 0.7627, 0.5869, 0.8871], ["O", 0.8215, 0.7498, 0.807], ["O", 0.147, 0.9518, 0.6731], ["O", 0.1782, 0.3741, 0.964], ["O", 0.1641, 0.8444, 0.6245], ["Al", 0.2308, 0.1234, 0.8016], ["Si", 0.3415, 0.0226, 0.953], ["Si", 0.0209, 0.2823, 0.74], ["O", 0.7659, 0.1654, 0.9095], ["Al", 0.4988, 0.7493, 0.9411], ["O", 0.0346, 0.5133, 0.964], ["Si", 0.5408, 0.1423, 0.8048], ["Si", 0.173, 0.673, 0.8278], ["O", 0.2932, 0.5419, 0.6836], ["O", 0.3905, 0.1677, 0.6826], ["O", 0.8451, 0.4473, 0.6718], ["O", 0.3421, 0.3716, 0.6629], ["O", 0.7059, 0.6883, 0.8741], ["O", 0.0813, 0.184, 0.7278], ["O", 0.5992, 0.1751, 0.7709]]}, "definitions": "The barrier for holes is the channel's valence edge less the insulator's, and that for electrons is the insulator's conduction edge less the channel's. By our own rule, the glass's valence edge passes over one filled level for every 20 anions, which in oxides usually puts it 0.2 to 0.7 eV under the highest, and with nitrogen can put it further. Its conduction edge passes over up to as many empty levels that are spread over fewer than ten atoms.", "run_times": ["r²SCAN and HSE06 on the channel's crystal (8 atoms): 8 s on 16 vCPUs (Intel Xeon).", "melt, quench and vibrations of the glass with PET-MAD, 6 runs (118 atoms): 2,426 to 2,746 s each on 4 vCPUs (AMD EPYC).", "r²SCAN relaxation of the glass in the DFT code, 6 runs (118 atoms): 82 to 181 s each on 16 vCPUs (AMD EPYC, Intel Xeon).", "levels of the glass in the DFT code, once with HSE06 and twice with dielectric-dependent PBE0, 6 runs (118 atoms): 219 to 574 s each on 16 vCPUs (AMD EPYC, Intel Xeon).", "melt and quench of the insulator on the channel with PET-MAD, 10 runs (289 atoms): 1,073 to 1,762 s each on 16 vCPUs (AMD EPYC).", "r²SCAN relaxation of the stack in the DFT code, 10 runs (385 atoms): 147 to 280 s each on 16 vCPUs (AMD EPYC)."]}